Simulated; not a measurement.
{"formula": "AlTi4N2S", "space_group": "P-6m2", "property": "plasma frequency and Fermi velocity", "method": {"name": "r²SCAN", "program": "The DFT code and BoltzTraP2 26.3.1", "known_error": "In our tests on 28 metals, its plasma frequencies missed the measured ones by 13% in the median and were mostly too high, most of all in the magnets Fe and FeSn, at 1.7 and 2.6 times the measured."}, "notes": ["BoltzTraP2 interpolated the bands from 192 irreducible k-points. The sums over the Fermi surface are at 300 K, without spin–orbit coupling. The plasma frequency is Drude's, unscreened. All electrons are taken to have one mean free path λ, which isn't calculated. Correlations that make electrons heavier are left out."], "values": {"plasma_frequency_eV": 3.58, "rms_fermi_velocity_1e5_m_per_s": 3.3, "resistivity_times_mean_free_path_1e-16_ohm_m2": 14.1, "lowest_plasma_frequency_eV": 2.49, "highest_plasma_frequency_eV": 4.01, "resistivity_times_mean_free_path_along_best_axis_1e-16_ohm_m2": 11.3, "resistivity_times_mean_free_path_along_worst_axis_1e-16_ohm_m2": 28.3}, "structure": {"cell": {"a": 3.077, "c": 12.328}, "sites": [["Al", "1a", 0, 0, 0], ["Ti", "2g", 0, 0, 0.3619], ["Ti", "2h", "1/3", "2/3", 0.1803], ["N", "2i", "2/3", "1/3", 0.2685], ["S", "1d", "1/3", "2/3", 0.5]], "relaxed_in": "r²SCAN", "starting_structure": "a calculated one from the Open Quantum Materials Database"}, "ground_state": {"method": "r²SCAN", "program": "dft", "energy_above_hull_meV_per_atom": 56, "magnetic_order": "none"}, "notes_on_the_results": {"notes": ["The plasma frequency is 4.01 eV in the ab plane and 2.49 along c, with a root mean square of 3.58. On their own k-mesh, these sums have 0.57 states per eV and atom at the Fermi level.", "The resistivity times λ is 11.3 × 10⁻¹⁶ Ω m² in the ab plane and 28.3 along c, with a harmonic mean of 14.1."]}, "run_times": {"this_property": ["r²SCAN single point with band energies, 2 runs (8 atoms, 676 k-points): 17 s (bands at 192 k-points) and 19 s (bands at 81 k-points) on 4 vCPUs (AMD EPYC).", "r²SCAN single point with band energies (8 atoms, 676 k-points, bands at 320 k-points): 7 s on 16 vCPUs (AMD EPYC).", "BoltzTraP2, band interpolation and Boltzmann transport, 2 runs (8 atoms, 6 bands): 5 s (81 irreducible k-points) and 5 s (192 irreducible k-points) on 4 vCPUs (Intel Xeon).", "Together these used 4.9 vCPU-minutes."]}}